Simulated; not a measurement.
{"property": "capture of carriers at a defect's level", "host": "wurtzite GaN", "formula": "GaN", "space_group": "P6_3mc", "defect": "Be on a site of Ga next to Be on a site of Ga", "symbol": "Be_Ga–Be_Ga", "level": "(-1/-2)", "series": ["Capture at the levels of Be_Ga–Be_Ga in wurtzite GaN", "Capture at the (-1/-2) level of Be_Ga in wurtzite GaN, alone and with a neighbouring defect"], "method": "Every value is calculated by DFT, and not measured, in our plane-wave PAW DFT code. Each is under its method's name: the screened hybrid HSE06; DD-r²SCAN, which is r²SCAN with a share of 1/ε∞ = 0.184 of unscreened exact exchange; the middle-range hybrid HISS; or plain r²SCAN, whose gap is too narrow. The cell has 156 sites, on r²SCAN's lattice, with one mean-value k-point and smooth cutoffs centred on 480 eV (HSE06 and HISS) and 510 eV (DD-r²SCAN and r²SCAN). Each charge's start came from a search of many sites, shapes and spins in r²SCAN and HSE06, on an earlier build. HSE06 relaxed those starts. To find two states that a downhill path joins, one charge's structure is then given the other charge and relaxed. Each method relaxed both states at those spins, and followed each along the line through the minima, with closed shells kept unpolarised. Lower electronic states were searched for at both minima's structures, and not at the other points. The points take a looser SCF tolerance than the default, which moved a test's energy by under 0.2 meV. Where the carrier leaves its orbital on the defect, the difference of the two curves is extended as a straight line. Levels have Kumagai and Oba's correction (Phys. Rev. B 89, 195205), and count from that method's own band edges. The ions beyond the cell are added, as a second vibration that a point charge displaces, to the relaxation energies, Huang–Rhys factors, light, barriers and cross-sections. Cross-sections follow Alkauskas, Yan and Van de Walle (Phys. Rev. B 90, 075202), on each method's anharmonic curves. All take HSE06's electron–phonon coupling with the bands within 26 meV of the edge, uncorrected for the cell's charge, and a point charge's Sommerfeld factor at HSE06's harmonic mean mass. That analysis is by our own code. There is no spin–orbit coupling, dispersion term, vibrational entropy or narrowing of the gap by vibrations.", "lab_check": {"result": "This kind missed most of the marks that were set before it was compared with measurements. Only its levels passed. The figures are HSE06's, mostly for Si, Ge and GaN, and no gate oxide or silicon nitride was checked.", "levels": "Passed in HSE06 and DD-r²SCAN, and missed in the other two. 55 of 57 were found, and missed by 0.13 eV on average (10% of the gap), and by up to 0.67. DD-r²SCAN's missed by 0.13, HISS's by 0.18 and r²SCAN's by 0.28. Differences within a host missed by 0.14 eV, which is 90% of their mean size, though those over 0.2 eV had the right sign in 93% of pairs. The only three in oxides (Ga₂O₃ and ZnO) were all about 0.4 eV too shallow (34 to 71% of their depth). HSE06's gaps of GaN and AlN are 8% too narrow, and the other hybrids' 5 to 16% too wide. Oxides' gaps may be further off.", "relaxation_energies": "Missed. 20 were too large by 0.17 eV on average (53% of the measured mean), as an offset and not a factor, and the other hybrids' were larger still. In GaN about 0.07 eV of that comes from how the measured ones are defined. Changes within a host were good to 28%, and those over 0.1 eV had the right sign in 96% of pairs. Ten phonon energies were 37% too low, largely as they leave out the ions beyond the cell.", "light": "Missed. All 16 energies were too low, by 0.45 eV on average (17%; DD-r²SCAN's missed by 12% and HISS's by 11%) and by up to 1.3 in ZnO, though changes over 0.2 eV within a host all had the right sign. Ten widths in GaN were within 11% on average, but their order was unreliable.", "cross_sections": "Missed badly. 30 of 44 got a value. The 16 that release under three times their relaxation energy were off by a median factor of 10, and by up to 10⁵. The other 14 were off by a median factor of about 6,000, and by up to 10¹⁰ or more, nearly all too low, as were all 7 at attractive centres.", "barriers": "Missed. The cross-sections' own had a value for only 11, which missed by 0.02 eV on average, or as much as their size. Of the 16 classical barriers on the curves, 8 were under 0.1 eV, and the rest were 0.12 to 2.3 eV. So a high barrier or a small cross-section here doesn't show that the real capture is slow."}, "known_error": "A random sample, of 69 levels of 25 defects, was repeated in HSE06 in a cell about twice as large, at one k-point. In gaps over 2 eV the levels moved by 0.3% of the gap on average, the relaxation energies by 1.5% of their mean and the barriers by 5% of theirs. In narrower gaps those were 1.3%, 7% and 27%, the last mostly in a few cases. Cross-sections typically moved under twofold, but at worst by over 10⁵ (in Ge). By the later, fuller set of those repeats, about one in nine distances between the minima, and one in seven Huang–Rhys factors, moved by 10% or more. Searching 26 crossings in all coordinates changed their barriers by about 20% of their mean, and lowered 5 by over 0.1 eV. In a small cell, VASP's HSE06 repeated 172 sums of the two relaxation energies to 0.3% of their mean in the wider gaps, and to 0.5% in the narrower. In one more it ended in another electronic state, and was 55% higher. A barrier that rests on an extended curve is rough. Searching 61 defects again, with three times the random moves, found a lower state at 7 of their 183 stable charges (4%).", "definitions": "Q is the mass-weighted distance along the straight line from the higher charge's minimum (x = 0) to the lower's (x = 1). A charge's relaxation energy is its energy at the other's structure above its own minimum. Its phonon energy is from the cell's curvature along Q about that minimum, and its Huang–Rhys factor counts the phonons in its relaxation. A barrier on the curves is the least classical energy at which the two states meet, with the carrier at its band's edge. Tunnelling or a crossing off the line can make a real activation energy far lower, and a repulsive centre's field adds to it. Marcus's is (released − λ)²/4λ, for the mean relaxation energy λ, where the two are within twofold. A capture is inverted if it releases more than the final charge's relaxation energy. Light's energies are vertical ones, between the level and that band's edge. They're given where they lie in the gap and both charges keep the carrier on the defect, and don't show that it glows. A width is at half height, for a Gaussian. It takes one vibration along the line for all those in the cell, and so is narrower than they would give wherever soft and stiff ones both take part. A cross-section is for direct capture by many phonons alone, into one final structure, and is the coefficient over √(3kT/m), with the density-of-states mass. It leaves out capture through excited or hydrogen-like states, other vibrations, Auger capture and light, so a real one can be far larger. The carrier is taken to be in its band, though many oxides trap holes by themselves. A host's atom between the sites, with an empty site beside it, has sometimes just swung aside by about 1 Å, with its bonds whole. A small v is a vacancy.", "notes_with_values_in_HSE06_unless_they_name_another_method": ["Some of these results are doubtful; see the notes after them."], "band_gap_eV": {"HSE06": 3.21, "DD-r²SCAN": 3.69, "HISS": 4.06, "r²SCAN": 2.36}, "level_above_valence_band_eV": {"HSE06": 1.24, "DD-r²SCAN": 1.55, "HISS": 1.74, "r²SCAN": 0.71}, "distance_between_the_minima_u½Å": {"HSE06": 2.81, "DD-r²SCAN": 2.84, "HISS": 2.93, "r²SCAN": 2.63}, "longest_move_of_an_atom_Å": {"HSE06": 0.5, "DD-r²SCAN": 0.5, "HISS": 0.52, "r²SCAN": 0.47}, "part_of_each_relaxation_energy_from_ions_beyond_the_cell_eV": 0.14, "states": [{"charge": -1, "net_spin_μB": 1, "structure_in_HSE06": "One Be lies 0.44 Å from a 4-fold site of Ga, with 3 N at 1.70 to 1.72 Å. One Be lies on a 4-fold site of Ga, with 4 N at 1.77 to 1.83 Å. Those two atoms are 3.60 Å apart.", "relaxation_is_a_rough_one_from_an_extended_curve_in": "HSE06, DD-r²SCAN, HISS and r²SCAN", "relaxation_energy_eV": {"HSE06": 1.16, "DD-r²SCAN": 1.31, "HISS": 1.53, "r²SCAN": 0.77}, "phonon_energy_meV": {"HSE06": 38, "DD-r²SCAN": 39, "HISS": 41, "r²SCAN": 36}, "Huang_Rhys_factor": {"HSE06": 28.0, "DD-r²SCAN": 31.0, "HISS": 36.0, "r²SCAN": 19.0}}, {"charge": -2, "net_spin_μB": 0, "structure_in_HSE06": "One Be lies on a 4-fold site of Ga, with 4 N at 1.81 to 1.87 Å. One Be lies on a 4-fold site of Ga, with 4 N at 1.80 to 1.89 Å. Those two atoms are 3.04 Å apart.", "relaxation_energy_eV": {"HSE06": 1.32, "DD-r²SCAN": 1.33, "HISS": 1.38, "r²SCAN": 1.22}, "phonon_energy_meV": {"HSE06": 56, "DD-r²SCAN": 55, "HISS": 54, "r²SCAN": 56}, "Huang_Rhys_factor": {"HSE06": 23.0, "DD-r²SCAN": 23.0, "HISS": 24.0, "r²SCAN": 21.0}}], "electron_capture": {"reaction": "Be_Ga–Be_Ga(-1) + e⁻ → Be_Ga–Be_Ga(-2)", "centre": "repulsive", "energy_released_eV": {"HSE06": 1.97, "DD-r²SCAN": 2.14, "HISS": 2.32, "r²SCAN": 1.66}, "barrier_on_the_curves_eV": {"r²SCAN": 0.07}, "Marcus's_barrier_eV": {"HSE06": 0.11, "DD-r²SCAN": 0.13, "HISS": 0.13, "r²SCAN": 0.11}, "emitted_light_eV": {"HSE06": 0.66, "DD-r²SCAN": 0.8, "HISS": 0.94, "r²SCAN": 0.44}, "its_width_at_0_K_eV": {"HSE06": 0.45, "DD-r²SCAN": 0.45, "HISS": 0.46}, "doubts_on_the_cross_section": "The coupling along the line is very weak, as it is where symmetry forbids it, so other vibrations, or a band just past the edge, may carry the capture.", "direct_multiphonon_cross_section_at_300_K_cm²": {"HSE06": 2.9e-21, "DD-r²SCAN": 5.4e-22, "HISS": 1.1e-22, "r²SCAN": 1.5e-20}, "its_range_among_the_hybrids_in_decades": 1.4, "in_HSE06": {"coupling_eV_per_u½Å": 0.0033, "coupling_taken_at": "Be_Ga–Be_Ga(-1)", "Sommerfeld_factor_at_300_K": 0.034, "coefficient_at_300_K_cm³_per_s": 7.6e-14, "cross_section_cm²": {"150 K": 4.8e-22, "450 K": 9.7e-21}, "its_activation_energy_near_300_K_eV": 0.07}}, "hole_capture": {"reaction": "Be_Ga–Be_Ga(-2) + h⁺ → Be_Ga–Be_Ga(-1)", "centre": "attractive", "energy_released_eV": {"HSE06": 1.24, "DD-r²SCAN": 1.55, "HISS": 1.74, "r²SCAN": 0.71}, "barrier_rests_on_an_extended_curve_in": "HSE06, DD-r²SCAN, HISS and r²SCAN", "barrier_on_the_curves_eV": {"HSE06": 0.0, "DD-r²SCAN": "0.0 to 0.1, by where the extension begins", "HISS": 0.01, "r²SCAN": 0.0}, "Marcus's_barrier_eV": {"HSE06": 0.0, "DD-r²SCAN": 0.01, "HISS": 0.01, "r²SCAN": 0.02}, "absorbed_light_that_frees_the_carrier_eV": {"HSE06": 2.56, "DD-r²SCAN": 2.89, "HISS": 3.12, "r²SCAN": 1.93}, "doubts_on_the_cross_section": "The coupling along the line is very weak, as it is where symmetry forbids it, so other vibrations, or a band just past the edge, may carry the capture. An attractive centre often captures much faster through its hydrogen-like states.", "direct_multiphonon_cross_section_at_300_K_cm²": {"HSE06": 3.7e-15, "HISS": 2.6e-15, "r²SCAN": 4e-15}, "its_range_among_the_hybrids_in_decades": 0.2, "in_HSE06": {"coupling_eV_per_u½Å": 0.0026, "coupling_taken_at": "Be_Ga–Be_Ga(-1)", "Sommerfeld_factor_at_300_K": 23.0, "coefficient_at_300_K_cm³_per_s": 3.7e-08, "cross_section_cm²": {"150 K": 7.8e-15, "450 K": 2.3e-15}, "its_activation_energy_near_300_K_eV": -0.03}}, "agreement_between_methods": {"the_level_lies": {"in the gap's lower half": "HSE06, DD-r²SCAN, HISS and r²SCAN"}, "the_lower_barrier_on_the_curves_is": {"the hole's": "HSE06, HISS and r²SCAN"}, "the_electron's_capture_is": {"inverted": "HSE06, DD-r²SCAN, HISS and r²SCAN"}, "the_hole's_capture_is": {"inverted": "HSE06, DD-r²SCAN and HISS", "not inverted": "r²SCAN"}, "range_of_λ_among_the_hybrids_as_percent_of_its_mean": 16}, "atoms_in_HSE06": {"orbital_that_takes_the_carrier": "By Löwdin's projections at x = 0.4 and one k-point, which can make like atoms differ, it has 65% on N4 (mostly p) and 6% on N7 (mostly p), and 3% on the half of the atoms that is furthest from the defect.", "bonds_and_near_distances_that_change_most_Å_from_-1_to_-2": ["N4–Be1 2.713 → 1.821", "N3–Be1 1.718 → 1.866", "N2–Be1 1.716 → 1.863", "N1–Be1 1.700 → 1.807", "N7–Be2 1.834 → 1.890", "Ga1–N8 1.960 → 1.994"], "columns": "atom | place at x = 0, in Å from the defect's middle | move to x = 1, in Å | moments at x = 0 and 1, in μB | Bader charges likewise", "nearest_atoms": ["Be1 | 0.82 -0.47 -1.53 | -0.03 0.02 0.50 | 0.02 0.00 | 1.72 1.72", "Be2 | -0.82 0.47 1.53 | 0.09 -0.05 -0.08 | 0.02 0.00 | 1.72 1.72", "N1 | -0.64 0.37 -1.74 | -0.02 0.01 0.03 | 0.01 0.00 | -1.85 -1.80", "N2 | 2.30 0.38 -1.72 | 0.02 0.01 0.03 | 0.01 0.00 | -1.85 -1.79", "N3 | 0.83 -2.18 -1.72 | 0.00 -0.02 0.03 | 0.01 0.00 | -1.85 -1.79", "N4 | 0.69 -0.40 1.18 | 0.03 -0.02 -0.39 | 0.72 0.00 | -1.36 -1.95", "N5 | -2.26 -0.41 0.91 | 0.00 -0.01 0.00 | 0.00 0.00 | -1.80 -1.80", "N6 | -0.77 2.17 0.91 | 0.01 0.01 0.00 | 0.00 0.00 | -1.80 -1.80", "N7 | -0.77 0.45 3.37 | 0.01 -0.01 -0.03 | 0.05 0.00 | -1.77 -1.78", "Ga1 | 2.39 0.46 1.51 | -0.08 -0.04 -0.07 | 0.02 0.00 | 1.68 1.67", "N8 | 2.43 0.45 3.47 | -0.01 -0.01 -0.04 | 0.03 0.00 | -1.68 -1.69"]}, "curves_in_HSE06": {"columns": "x | Q in u½Å | the cell's energy in eV above its own minimum, of Be_Ga–Be_Ga(-1) | of Be_Ga–Be_Ga(-2). Brackets mark a point that the curve leaves out, as one charge's electrons are changing their state there or before it, and a dash one that wasn't obtained.", "points": ["-1.32 | -3.72 | 2.596 | 5.075", "-0.97 | -2.73 | 1.398 | 3.733", "-0.64 | -1.81 | 0.606 | 2.683", "-0.33 | -0.93 | 0.156 | 1.865", "0.00 | 0.00 | 0.000 | 1.173", "0.20 | 0.56 | 0.053 | 0.827", "0.40 | 1.12 | 0.198 | 0.529", "0.60 | 1.69 | 0.406 | 0.277", "0.80 | 2.25 | (0.601) | 0.085", "1.00 | 2.81 | (0.686) | 0.000", "1.27 | 3.58 | (0.979) | 0.299", "1.37 | 3.85 | (1.310) | 0.640", "1.50 | 4.21 | (2.125) | 1.475", "1.61 | 4.52 | (3.318) | 2.693"]}, "host_crystal": {"primitive_cell_Å": ["3.1839 0.0000 0.0000", "-1.5920 2.7574 0.0000", "0.0000 0.0000 5.1846"], "supercell_matrix": [[3, -1, 1], [-2, -3, 2], [1, -2, -2]], "nearest_image_Å": 12.6, "means_over_directions_in_r²SCAN": {"optical_permittivity": 5.43, "static_permittivity": 9.95, "mean_longitudinal_optical_phonon_meV": 91}, "masses_of_one_band_and_valley_in_HSE06": {"electron": {"density_of_states": 0.2, "harmonic_mean": 0.2}, "hole": {"density_of_states": 1.4, "harmonic_mean": 0.51}}}, "notes_on_the_results": {"notes_with_values_in_HSE06_unless_they_name_another_method": ["In the search for starts this pair at -2 lay above its separated parts at every Fermi level, so there it isn't bound, and would last only while they can't move.", "In HSE06 and DD-r²SCAN the carrier changes its orbital on the defect between the minima. The curves keep to one orbital, so barriers beyond that change are less sure.", "In DD-r²SCAN the range of the hole's barrier includes an extension from a point at which two orbitals seem to mix, which tends to be too high."]}, "run_times": ["HSE06 relaxation and search for lower electronic states in our DFT code, 3 runs (156 atoms): 18 to 30 s each on one H100.", "HSE06 in our DFT code: both charges' relaxations, the points of both curves, and the searches for lower electronic states (156 atoms): 185 s on one H100.", "HSE06 relaxation of the perfect supercell, and band edges in the primitive cell, in our DFT code (156 atoms): 19 s on one H200.", "HSE06 electron–phonon couplings with the band edges in our DFT code (156 atoms): 135 s on one H100.", "DD-r²SCAN in our DFT code: both charges' relaxations, the points of both curves, and the searches for lower electronic states (156 atoms): 223 s on one H100.", "DD-r²SCAN relaxation of the perfect supercell, and band edges in the primitive cell, in our DFT code (156 atoms): 17 s on one H200.", "HISS in our DFT code: both charges' relaxations, the points of both curves, and the searches for lower electronic states (156 atoms): 257 s on one H100.", "HISS relaxation of the perfect supercell, and band edges in the primitive cell, in our DFT code (156 atoms): 28 s on one H200.", "r²SCAN in our DFT code: both charges' relaxations, the points of both curves, and the searches for lower electronic states (156 atoms): 820 s on 32 vCPUs (Intel Xeon 6975P-C).", "r²SCAN relaxation of the perfect supercell, and band edges in the primitive cell, in our DFT code (156 atoms): 12 s on one H200."]}